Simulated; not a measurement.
{"formula": "ThP2N4", "space_group": "C2", "property": "effective masses", "method": {"name": "r²SCAN without spin–orbit coupling or phonons, as the bare bands' conductivity masses, averaged over each edge's carriers at 300 K", "program": "The DFT code and BoltzTraP2 26.3.1", "known_error": "We have no test on the bands of thorium, whose masses depend strongly on the functional."}, "notes": ["A carrier's mass is the harmonic mean over directions.", "The distance to the next band is the least at one k-point, among the states within 0.1 eV of the edge.", "In reality an actinide's 5f bands are much changed by spin–orbit coupling and by correlation, which are left out, so the figures for any edge that is made of them are only a rough guide.", "Coordinates of k are in the reciprocal axes of the conventional cell.", "The remaining notes are on the crystal's structure and ground state.", "The gap in r²SCAN is typically 20 to 30% too narrow, by our tests."], "values": {"electron_mass_mₑ": 2.0, "electron_masses_by_direction_mₑ": {"normal to the bc plane": 1.1, "along b": 2.5, "along c": 4.6}, "electron_density_of_states_mass_mₑ": 2.9, "effective_density_of_conduction_states_at_300_K_per_cm3": 1.2e+20, "conduction_bottom_at": "zone-boundary point k = (1, 0, −0.5)", "distance_to_the_next_conduction_band_eV": 0.2, "hole_mass_mₑ": 1.4, "hole_masses_by_direction_mₑ": {"at 8° from [10−1]": 0.75, "at 4° from [101]": 1.9, "along b": 3.7}, "hole_density_of_states_mass_mₑ": 2.0, "effective_density_of_valence_states_at_300_K_per_cm3": 7.2e+19, "valence_top_at": "zone-boundary point k = (1, 0, 0)", "distance_to_the_next_valence_band_eV": 0.75}, "structure": {"cell": {"a": 8.86, "b": 6.096, "c": 7.423, "beta": 121.46}, "sites": [["Th", "2a", 0, 0, 0], ["Th", "2b", 0, 0.2582, 0.5], ["P", "4c", 0.0937, 0.6694, 0.3947], ["P", "4c", 0.2437, 0.392, 0.1978], ["N", "4c", 0.0338, 0.9025, 0.7007], ["N", "4c", 0.1504, 0.3032, 0.9668], ["N", "4c", 0.1901, 0.6456, 0.2482], ["N", "4c", 0.2244, 0.2297, 0.3668]], "relaxed_in": "r²SCAN", "starting_structure": "a calculated one from the Alexandria database"}, "ground_state": {"method": "r²SCAN", "program": "dft", "energy_above_hull_meV_per_atom": 232, "magnetic_order": "none"}, "run_times": {"this_property": ["r²SCAN single point with band energies, 5 runs (14 atoms, 60 k-points): from 9 s (bands at 86 k-points) to 21 s (bands at 320 k-points) on 16 vCPUs (AMD EPYC), summing to 74 s.", "BoltzTraP2, band interpolation and Boltzmann transport (14 atoms, 4 bands, 605 irreducible k-points): 10 s on 4 vCPUs (AMD EPYC).", "Together these used 20 vCPU-minutes."]}}